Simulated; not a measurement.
{"formula": "Ca12Bi4N3S", "space_group": "Im-3m", "property": "Bader charges", "method": {"name": "r²SCAN+rVV10, with Bader's analysis of the density", "program": "our DFT code", "known_error": "In our tests on over 100 crystals, our DFT code's and VASP's mean charges of an element differed by 0.01 e in the median, and by about 0.3 e at most, in perchlorates, where our DFT code's match a calculation with all the electrons."}, "notes": ["A Bader charge is not an oxidation state: in a salt it's usually smaller, and in an alloy it also counts how the atoms share the space.", "Our own script averages the atoms' charges, and gives any maximum of the density on a bond between two like atoms of a non-metal or metalloid to those atoms.", "Electrons between the atoms, as in an electride, count as an atom's unless the density has a maximum there.", "The values leave out spin–orbit coupling."], "structure": {"cell": {"a": 9.944}, "sites": [["Ca", "12d", 0.25, 0, 0.5], ["Ca", "12e", 0.2692, 0, 0], ["Bi", "8c", 0.25, 0.25, 0.25], ["N", "6b", 0, 0.5, 0.5], ["S", "2a", 0, 0, 0]], "relaxed_in": "r²SCAN+rVV10", "starting_structure": "a calculated one from the Alexandria database"}, "values": {"mean_charges_e": {"Ca": 1.36, "Bi": -2.14, "N": -2.06, "S": -1.6}, "mean_basin_volumes_Å3": {"Ca": 14.8, "Bi": 56.2, "N": 20.2, "S": 29.0}}, "ground_state": {"method": "r²SCAN+rVV10", "program": "our DFT code", "energy_above_hull_meV_per_atom": 36, "magnetic_order": "none"}, "notes_on_the_results": {"notes": ["The remaining notes are on the crystal's structure and ground state.", "The ground state's Fermi level lies about 0.7 eV above a gap of about 1.0 eV, with 1 electron between them for every 20 atoms."]}, "run_times": {"this_property": ["Our DFT code, r²SCAN+rVV10 single point with Bader charges (20 atoms, 6×6×6 k-mesh): 14 s on 16 vCPUs (Intel Xeon)."]}}